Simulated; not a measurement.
{"formula": "HfRu", "space_group": "Pm-3m", "property": "orbital make-up of the electronic states", "method": {"name": "r²SCAN, with Löwdin's projections of the states", "program": "our DFT code", "known_error": "In our tests on 61 crystals, our DFT code and VASP agreed within 0.05 eV on a centre and 1 point on a share nine times in ten, but another choice of orbitals often changes a share by 10 to 60% of itself, and typically moves a centre by 0.1 eV, or by 0.3 for an early metal's d and 0.7 for a metal's p."}, "notes": ["Our DFT code projects the states on free atoms' orbitals, made orthogonal by Löwdin's method, and our own script averages over energy, so counts and shares are approximate.", "A shell's centre is the mean energy of the middle 80% of its filled states, over all its element's atoms, and its marks are the means around their 10% and 90% points. Its count includes its share of the bonds, so a formally empty shell has one too.", "Energies are from the Fermi level, and states are counted down to −12 eV, or −17 for Hf 5d. A shell may have gaps between its marks, so its centre is a mean and needn't be a level. Weight in a distant band can pull a mark far out, and the centre too.", "Densities of states are of both spins, and are converged to about 5%, except beside narrow peaks and in dips. Those at the Fermi level are averaged over about 0.1 eV, so beside a steep edge they take in its tail.", "The rest of the states lies in shells that aren't named, such as most elements' outer s, or in no orbital, as between the atoms. Most metals' empty p shells aren't projected on, so their neighbours' counts and shares take in part of that weight.", "These states are calculated without spin–orbit coupling, which would split Hf 5d."], "structure": {"cell": {"a": 3.231}, "sites": [["Hf", "1a", 0, 0, 0], ["Ru", "1b", 0.5, 0.5, 0.5]], "relaxed_in": "r²SCAN", "starting_structure": "a measured one from the Crystallography Open Database"}, "values": {"filled_shells": {"Hf 5d": {"electrons_per_atom": 2.8, "centre_eV": -3.13, "lower_mark_eV": -4.8, "upper_mark_eV": -1.3}, "Ru 4d": {"electrons_per_atom": 7.4, "centre_eV": -2.93, "lower_mark_eV": -4.6, "upper_mark_eV": -1.6}}, "states_at_the_fermi_level_per_eV_per_atom": 0.17, "mean_states_per_eV_per_atom_in_ranges_from_the_fermi_level": {"−1.5 to 0 eV": 0.38, "−0.3 to 0 eV": 0.17, "0 to 0.3 eV": 0.19, "0 to 1.5 eV": 0.78}, "shares_at_the_fermi_level_percent": {"Hf 5d": 50, "Ru 4d": 27, "the rest": 23}, "states_at_the_fermi_level_per_eV_per_atom_of_its_element": {"Hf 5d": 0.17, "Ru 4d": 0.09}}, "ground_state": {"method": "r²SCAN", "program": "our DFT code", "energy_above_hull_meV_per_atom": 0, "magnetic_order": "none"}, "notes_on_the_results": {"notes": ["Within 1.5 eV of the Fermi level the density of states, per eV and atom and averaged over about 0.1 eV, is highest (1.31) at the lower end of that range. Within 1.5 eV of the Fermi level it is lowest (0.15) at +0.05 eV."]}, "run_times": {"this_property": ["Our DFT code, r²SCAN single point with density of states (2 atoms, 11×11×11 k-mesh, 20×20×20 k-mesh for the density of states): 7 s on 4 vCPUs (Intel Xeon)."]}}